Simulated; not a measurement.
{"formula": "CoS2", "space_group": "Pbca", "property": "the elastic constants, and the bulk, shear and Young's moduli, in HSE06+D3", "method": {"name": "small strains in HSE06, starting from the crystal as relaxed in HSE06+D3", "program": "dft", "run_in": "HSE06+D3", "by_quantity": ["bulk modulus: HSE06+D3, Hill's mean; near a switch in D3", "elastic constant C₁₁, elastic constant C₁₂, elastic constant C₁₃, elastic constant C₃₃, elastic constant C₄₄, elastic constant C₆₆: HSE06+D3; near a switch in D3; in the listed cell's axes, as a mean over any domains of the calculated Pbca structure", "isotropic Poisson's ratio, isotropic shear modulus, isotropic Young's modulus: HSE06+D3; near a switch in D3"], "in_general": "The crystal is relaxed in HSE06, with D3 dispersion if its ground state is in HSE06+D3 or has layers, chains or molecules, and strained slightly along each independent direction, in its magnetic order. Each cell's atoms are relaxed on a coarse k-mesh, and r²SCAN's change of stress on a fine one corrects for that, except in magnetic, correlated or nearly gapless insulators. The moduli are Hill's means at 0 K. The DFT code relaxes the crystal and each strained cell's atoms, and gives the stresses. Our own scripts combine them and fit the constants."}, "values": {"bulk_modulus_in_HSE06+D3_in_GPa": "103 (near a switch in D3)", "shear_modulus_in_HSE06+D3_in_GPa": "87 (near a switch in D3)", "Young's_modulus_in_HSE06+D3_in_GPa": "204 (near a switch in D3)"}, "structure": {"cell": {"a": 5.362, "b": 5.834, "c": 5.362}, "sites": [["Co", "4a", 0, 0, 0], ["S", "8c", 0.1131, 0.0994, 0.3881]], "relaxed_in": "HSE06+D3", "starting_structure": "a measured one from the Crystallography Open Database"}, "notes_on_the_results": {"notes": ["The DFT code strained the relaxed crystal in HSE06+D3. Its largest moment is 1.04 μB. Its stresses are corrected for a coarse k-mesh by runs of r²SCAN+rVV10. r²SCAN+rVV10 has next to no gap there, so a second coarse mesh checks that correction.", "Elastic constants in GPa (atoms relaxed under strains of about 2%, x along a and y in the plane of a and b): C₁₁ = 318, C₁₂ = 29.4, C₁₃ = 45.3, C₂₂ = 133, C₂₃ = 51.7, C₃₃ = 296, C₄₄ = 78.2, C₅₅ = 97.3, C₆₆ = 73.1.", "A polycrystal, by Hill's mean: bulk modulus 103 GPa, shear modulus 87.2 GPa, Young's modulus 204 GPa, Poisson's ratio 0.17.", "With 125 k-points on the coarse mesh in place of 54, the bulk and shear moduli are 103 and 89.2 GPa, and single strains' stiffnesses move by up to 9%.", "Held at HSE06+D3's lattice and not its own, and with its atoms relaxed, r²SCAN+rVV10 gives a bulk modulus of 107 GPa and a shear modulus of 80.7 GPa."], "on_the_method": {"caveats": ["The DFT code strained the relaxed crystal in HSE06+D3. Its largest moment is 1.04 μB. Its stresses are corrected for a coarse k-mesh by runs of r²SCAN+rVV10.", "With 125 k-points on the coarse mesh in place of 54, the bulk and shear moduli are 103 and 89.2 GPa, and single strains' stiffnesses move by up to 9%."]}}, "run_times": {"this_calculation": ["r²SCAN+rVV10 relaxation in a fixed cell for the elastic constants, 7 runs (12 atoms, 1,210 k-points, spin-polarised): from 3.0 min (4 steps) to 11 min (5 steps) on 16 vCPUs, summing to 36 min.", "HSE06+D3 relaxation in a fixed cell for the elastic constants, 7 runs (12 atoms, 54 k-points, spin-polarised): from 1.9 min (2 steps) to 14 min (4 steps) on 16 vCPUs, summing to 64 min.", "r²SCAN+rVV10 single point for the elastic constants, 7 runs (12 atoms, 54 k-points, spin-polarised): 79 to 88 s each on 4 vCPUs (Intel Xeon), summing to 9.8 min.", "r²SCAN+rVV10 single point for the elastic constants, 13 runs (12 atoms, spin-polarised): from 11 s (5×5×5 k-mesh) to 3.7 min (1,210 k-points) on 16 vCPUs, summing to 14 min.", "HSE06+D3 single point for the elastic constants, 6 runs (12 atoms, 5×5×5 k-mesh, spin-polarised): 4.2 to 22 min each on 16 vCPUs, summing to 59 min.", "Together these used 47 vCPU-hours."]}}